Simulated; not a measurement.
{"formula": "Fe2Ni2Ir", "space_group": "C2/m", "property": "magnetocrystalline anisotropy and orbital moments", "method": {"name": "r²SCAN with spin–orbit coupling, in the projected form, by second variation, summed by tetrahedra", "program": "dft", "known_error": "On 20 ferromagnetic metals in our tests, given their measured structures and orders, it had the measured easy direction for 16 and the anisotropy constant within a factor of two for 10, but another order can reverse its sign. r²SCAN has no unique form for spins that can tilt. On 60 random magnets with small cells, in the DFT code but with smearing, older PAW data and coarser k-meshes, the spin–orbit part in its multicollinear form, which we trust less, differed from the projected form's by a median of 21%, and had the other sign for 6. In the projected form, second variation came within 10% of self-consistent runs for 56 of the 58 of those that had both."}, "notes": ["The anisotropy field is 2K/M, the magnetic hardness is √(K/μ₀M²), and the bound on the energy product is for a coercivity as large as that field.", "With so heavy an element, second variation can be a third off a self-consistent result.", "The anisotropy is for 0 K, and includes the dipolar energy. We haven't tested the orbital moments against measurements.", "The remaining notes are on the crystal's structure and ground state.", "r²SCAN puts the magnetic metals Cr, Fe and Co too low in energy beside many of their compounds, so one that has been made can seem unstable, most of all where that element is among its competing phases.", "The magnetic orders were compared without spin–orbit coupling, which is strong on Ir, and can change which is lowest.", "r²SCAN can give a metal moments that are too large, or that the real one lacks, and can choose the wrong order."], "structure": {"cell": {"a": 7.979, "b": 3.642, "c": 5.697, "beta": 133.29}, "sites": [["Fe", "4i", 0.4096, 0, 0.2119], ["Ni", "4i", 0.197, 0, 0.5945], ["Ir", "2a", 0, 0, 0]], "relaxed_in": "r²SCAN", "starting_structure": "a calculated one from the Alexandria database"}, "values": {"anisotropy_constant_MJ_per_m3": 10.0, "anisotropy_energy_meV_per_magnetic_atom": 0.94, "easy_axis": "[0.19 0 1]", "hard_axis": "b", "direction_is_clear_of_the_k_point_error": true, "anisotropy_field_T": 16, "magnetic_hardness_parameter": 2.22, "bound_on_the_energy_product_kJ_per_m3": 508, "spin_magnetisation_T": 1.6, "orbital_moments_μB": {"spins along [0.19 0 1]": {"Fe": 0.077, "Ni": 0.04, "Ir": 0.089}, "spins along [1 0 0.72]": {"Fe": 0.071, "Ni": 0.058, "Ir": 0.084}}}, "ground_state": {"method": "r²SCAN", "program": "dft", "energy_above_hull_meV_per_atom": 76, "magnetic_order": "ferromagnetic"}, "notes_on_the_results": {"notes": ["Spin–orbit coupling is added to the collinear state by second variation. In r²SCAN the spin moments within atomic spheres are Fe 3.13, Ni 0.80, Ir 0.75 μB. The magnetic atoms are taken to be those of Fe and Ni.", "The easiest direction is [0.19 0 1]. Spins along [1 0 0.72] cost 0.94 meV per magnetic atom more, and along b, the hardest, 1.42. The barrier between the first two is K = 10.00 MJ/m³, to within about 0.15 from the k-points and how they are summed.", "In meV per magnetic atom, the energy along [1 0 0.72] less that along [0.19 0 1] is made of +0.95 from spin–orbit coupling in second variation with smearing, −0.02 from removing the smearing and +0.01 from the dipolar fields between the atoms (without a sample's shape). Half the change in each element's spin–orbit energy is Fe +0.07, Ni −0.40, Ir +1.16. That splits what two elements cause together equally between them, and would add up to the first part if second order were exact.", "Orbital moments are means over a site's atoms, projected on orthogonalised (Löwdin) atomic orbitals, in second variation, and positive where parallel to the atom's spin.", "The dipolar part is summed over the spin density of the run without spin–orbit coupling. It leaves out each atom's field on itself, taking an atom to be all the points that lie nearest to it.", "In its projected form, r²SCAN sees the spin density only along the direction that is being tested, so a tilt of the spins away from that direction has no exchange field.", "The finest k-mesh has 5,600 points. The directions' energies are summed on it by tetrahedra, which have no smearing but converge more slowly with the k-mesh. The density, the spin and orbital moments and the elements' shares have a Gaussian smearing of 0.1 eV. The PAW data and the cutoff, of 627 eV, are the defaults of the DFT code."]}, "run_times": {"this_property": ["r²SCAN single point (5 atoms, 700 k-points, spin-polarised): 32 s on 4 vCPUs (Intel Xeon).", "NumPy and SciPy, dipolar sum over the spin density: 2 s on 4 vCPUs (Intel Xeon).", "r²SCAN single point with force-theorem magnetic anisotropy, continued from the converged state (5 atoms, 700 k-points, 5,600-point k-mesh for the non-self-consistent bands, spin-polarised): 4.3 min on 4 vCPUs (Intel Xeon).", "Together these used 20 vCPU-minutes."]}}